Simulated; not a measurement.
{"formula": "Y6Si2TeS3", "space_group": "C2/m", "property": "orbital make-up of the electronic states", "method": {"name": "r²SCAN, with Löwdin's projections of the states", "program": "our DFT code", "known_error": "In our tests on 61 crystals, our DFT code and VASP agreed within 0.05 eV on a centre and 1 point on a share nine times in ten, but another choice of orbitals often changes a share by 10 to 60% of itself, and typically moves a centre by 0.1 eV, or by 0.3 for an early metal's d and 0.7 for a metal's p."}, "notes": ["Our DFT code projects the states on free atoms' orbitals, made orthogonal by Löwdin's method, and our own script averages over energy, so counts and shares are approximate.", "A shell's centre is the mean energy of the middle 80% of its filled states, over all its element's atoms, and its marks are the means around their 10% and 90% points. Its count includes its share of the bonds, so a formally empty shell has one too.", "Energies are from the Fermi level, and states are counted down to −17 eV. A shell may have gaps between its marks, so its centre is a mean and needn't be a level. Weight in a distant band can pull a mark far out, and the centre too.", "Densities of states are of both spins, and are converged to about 5%, except beside narrow peaks and in dips. Those at the Fermi level are averaged over about 0.1 eV, so beside a steep edge they take in its tail.", "The rest of the states lies in shells that aren't named, such as most elements' outer s, or in no orbital, as between the atoms. Most metals' empty p shells aren't projected on, so their neighbours' counts and shares take in part of that weight.", "The d shell of Y is wide enough to take in part of the neighbours' states, so its weight in the filled states and at the Fermi level can be too high.", "These states are calculated without spin–orbit coupling, which would split Te 5p."], "structure": {"cell": {"a": 17.699, "b": 4.069, "c": 8.197, "beta": 102.5}, "sites": [["Y", "4i", 0.1682, 0, 0.582], ["Y", "4i", 0.1749, 0, 0.0997], ["Y", "4i", 0.4952, 0, 0.7235], ["Si", "4i", 0.3331, 0, 0.6648], ["Te", "2a", 0, 0, 0], ["S", "2c", 0, 0, 0.5], ["S", "4i", 0.3366, 0, 0.1635]], "relaxed_in": "r²SCAN", "starting_structure": "a calculated one from the Alexandria database"}, "values": {"filled_shells": {"Y 4d": {"electrons_per_atom": 2.0, "centre_eV": null, "lower_mark_eV": null, "upper_mark_eV": -0.6}, "Si 3p": {"electrons_per_atom": 3.2, "centre_eV": -1.81, "lower_mark_eV": -3.1, "upper_mark_eV": -1.0}, "Te 5s": {"electrons_per_atom": 1.6, "centre_eV": -12.59, "lower_mark_eV": -12.7, "upper_mark_eV": -12.2}, "Te 5p": {"electrons_per_atom": 4.5, "centre_eV": -4.17, "lower_mark_eV": -5.5, "upper_mark_eV": -3.0}, "S 3p": {"electrons_per_atom": 4.7, "centre_eV": -4.91, "lower_mark_eV": -5.8, "upper_mark_eV": -3.8}}, "states_at_the_fermi_level_per_eV_per_atom": 0.28, "mean_states_per_eV_per_atom_in_ranges_from_the_fermi_level": {"−1.5 to 0 eV": 0.32, "−0.3 to 0 eV": 0.26, "0 to 0.3 eV": 0.27, "0 to 1.5 eV": 0.43}, "shares_at_the_fermi_level_percent": {"Y 4d": 81, "Si 3p": 7, "S 3p": 4, "Te 5p": 2, "the rest": 6}, "states_at_the_fermi_level_per_eV_per_atom_of_its_element": {"Y 4d": 0.45, "Si 3p": 0.11, "Te 5s": 0.003, "Te 5p": 0.08, "S 3p": 0.048}}, "ground_state": {"method": "r²SCAN", "program": "our DFT code", "energy_above_hull_meV_per_atom": 57, "magnetic_order": "none"}, "notes_on_the_results": {"notes": ["Part of Y 4d lies far down, among the s bands, which pull its lower mark down to −8.8 eV, and can pull its centre too, which comes out at −3.24 eV, so neither is given as a value.", "Within 1.5 eV of the Fermi level the density of states, per eV and atom and averaged over about 0.1 eV, is highest (0.73) at the upper end of that range. Within 1.5 eV of the Fermi level it is lowest (0.16) at −0.70 eV."]}, "run_times": {"this_property": ["Our DFT code, r²SCAN single point with density of states (12 atoms, 405 k-points, 2,312-point k-mesh for the density of states): 78 s on 16 vCPUs (AMD EPYC)."]}}